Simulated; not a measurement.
{"formula": "CsTmZnTe3", "space_group": "Cmcm", "property": "relaxed structure and ground state", "method": {"name": "PBE0", "program": "our DFT code", "in_general": "The crystal is relaxed with density functional theory in our DFT code, a plane-wave PAW code, using PBE0, a hybrid functional with a quarter of exact exchange, with spin. DFT starts from a learned potential's guess (PET-MAD or PET-OMat) where that lies near the starting structure, and from the starting structure too where the guess goes far. A few collinear magnetic orders are tried wherever a moment survives, and the relaxation keeps the starting symmetry unless such an order lowers it. All this is at 0 K, for perfectly ordered crystals, without zero-point energy, spin–orbit coupling, a Hubbard U or long-range dispersion forces. Here r²SCAN relaxes each crystal first and searches its magnetic orders. PBE0 then relaxes it again on a coarser k-mesh, and its energy is corrected to the usual mesh by the change that r²SCAN shows between the two. In HSE06, where we tested it, that leaves an error of about 2 meV per atom in an insulator, and up to 20 in a metal. Where both functionals give a crystal no moments and a gap of over 0.15 eV, and r²SCAN shows that the coarser mesh displaces its structure, that is corrected in the same way.", "caveats": ["Holding 4f in the core can leave false steps in formation energy against La and Lu, which keep it in the valence. We haven't measured them in PBE0. A frozen 4f shell overstates the lanthanides' contraction. In our r²SCAN tests against measured cells, insulators' volumes were typically 2% too large with Pr or Nd and 1 to 2% too small with Dy to Tm, against 0.5% too large with Y, La or Lu.", "Spin–orbit coupling, which is left out, may narrow this gap. In our tests on 257 tellurides, pooled over methods from PBE and r²SCAN to hybrids and G₀W₀, it took 0.2 eV off the gap in the median, and up to 0.6.", "Our PAW files hold the 4f electrons of Tm in the core, as those of a trivalent ion, so its 4f moments and levels are left out unless a method treats that shell by name."]}, "notes": ["Tm is calculated as trivalent, with its 4f electrons held in the core, so their moment and levels are left out. Its PAW file is pslibrary's, regenerated by Quantum ESPRESSO 7.5's atomic code with an added f projector that was set by agreement with VASP.", "Holding 4f in the core can leave false steps in formation energy against La and Lu, which keep it in the valence. We haven't measured them in PBE0. A frozen 4f shell overstates the lanthanides' contraction. In our r²SCAN tests against measured cells, insulators' volumes were typically 2% too large with Pr or Nd and 1 to 2% too small with Dy to Tm, against 0.5% too large with Y, La or Lu."], "structure": {"cell": {"a": 4.39, "b": 17.192, "c": 11.593}, "sites": [["Cs", "4c", 0, 0.2526, 0.25], ["Tm", "4a", 0, 0, 0], ["Zn", "4c", 0, 0.536, 0.25], ["Te", "4c", 0, 0.9406, 0.25], ["Te", "8f", 0, 0.3829, 0.5566]], "relaxed_in": "PBE0", "starting_structure": "a measured one from the Crystallography Open Database", "before_relaxation": {"space_group": "Cmcm", "cell": {"a": 4.347, "b": 16.712, "c": 11.516}, "sites": [["Cs", "4c", 0, 0.2551, 0.25], ["Tm", "4a", 0, 0, 0], ["Zn", "4c", 0, 0.5396, 0.25], ["Te", "4c", 0, 0.9411, 0.25], ["Te", "8f", 0, 0.3784, 0.5545]]}}, "values": {"volume_Å3_per_atom": 36.46, "density_g_per_cm3": 5.69, "band_gap_eV": 2.8, "least_direct_gap_eV": 2.8, "magnetic_order_without_4f_moments": "none"}, "measured": ["Measured at 153 K: a = 4.347 Å, b = 16.712 Å and c = 11.516 Å (Yao et al., Inorganic Chemistry, 2004; COD 4312037). The relaxed volume is 4.6% larger. In the measured cell, the relaxed fractional coordinates put every atom within 0.08 Å of its measured place."], "notes_on_the_results": {"notes": ["Relaxed CsTmZnTe₃: space group Cmcm, 12 atoms in the primitive cell, 36.46 Å³ per atom, 5.69 g/cm³", "Neighbours: Cs has 8 Te (6 at 3.91 and 2 at 4.20 Å). Tm has 6 Te (4 at 3.05 and 2 at 3.07 Å) [TmTe₆ octahedron]. Zn has 4 Te (2 at 2.64 and 2 at 2.74 Å) [ZnTe₄ tetrahedron, angles 106 to 116°]. Te1 has 2 Zn at 2.74 Å (106° apart), 2 Tm at 3.07 Å and 2 Cs at 3.91 Å. Te2 has 1 Zn at 2.64 Å, 2 Tm at 3.05 Å and 3 Cs (2 at 3.91 and 1 at 4.20 Å). The shortest Tm–Zn distance is 3.69 Å.", "Formation energy: −1.299 eV per atom, from bcc Cs (space group Im-3m), hcp Tm (space group P6_3/mmc, with weak antiferromagnetic 5d moments in PBE0), hcp Zn (space group P6_3/mmc) and trigonal Te (space group P3_121).", "Magnetism: no moments. Tm's 4f moment is left out, since its 4f electrons are held in the core.", "r²SCAN had relaxed the crystal to 36.17 Å³ per atom.", "Band gap (PBE0): 2.80 eV, direct, at Γ. Spin–orbit coupling, which is left out, may narrow this gap. In our tests on 257 tellurides, pooled over methods from PBE and r²SCAN to hybrids and G₀W₀, it took 0.2 eV off the gap in the median, and up to 0.6. On this structure r²SCAN's gap is 1.79 eV, and direct."]}, "run_times": {"this_calculation": ["Our DFT code, r²SCAN single point, 3 runs (12 atoms): from 8 s (20 k-points) to 21 s (24 k-points, spin-polarised) on 4 vCPUs (Intel Xeon), summing to 45 s.", "Our DFT code, r²SCAN relaxation (12 atoms, 24 k-points, 6 steps): 23 s on 4 vCPUs (Intel Xeon).", "Our DFT code, r²SCAN relaxation (12 atoms, 120 k-points, 3 steps): 14 s on 16 vCPUs (Intel Xeon).", "Our DFT code, PBE0 relaxation (12 atoms, 20 k-points, 6 steps): 7.6 min on 16 vCPUs (Intel Xeon).", "Our DFT code, r²SCAN single point with band energies (12 atoms, 24 k-points, bands at 48 k-points): 40 s on 16 vCPUs (Intel Xeon).", "Our DFT code, r²SCAN single point with band energies (12 atoms, 24 k-points, bands at 4 k-points): 9 s on 4 vCPUs (AMD EPYC).", "Our DFT code, PBE0 single point with band energies (12 atoms, 24 k-points, bands at 1 k-point): 5.2 min on 16 vCPUs (Intel Xeon).", "Together these used 3.8 vCPU-hours."]}}